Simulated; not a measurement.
{"formula": "La2TiPdAs2O2", "space_group": "P-4m2", "property": "relaxed structure and formation energy", "method": {"name": "r²SCAN", "program": "dft", "known_error": "On compounds other than oxides and halides in our tests, it missed measured formation enthalpies by 0.06 eV per atom and volumes by 1.6% on average. Its competing phases and elements may have used one too. Put on one zero, their energies agreed within 0.13 meV per atom in nine of ten, but about one magnetic run in fifty ended in another state."}, "notes": ["A learned potential took the relaxation's first steps, and DFT finished it. No distortion of lower symmetry was looked for, except any that an order of spins or orbitals brings, so the crystal may be unstable against one.", "The hull is built from a list of measured and predicted phases of these elements, in the same method. Most of those were relaxed by a learned potential and then loosely by DFT, which in a few left the potential's cell as it was.", "In our tests the cohesive energies of 22 transition metals missed by 0.4 eV per atom on average, and a compound carries its elements' errors in proportion.", "A label such as O1 counts that element's sites, in the structure's order.", "Our list of phases has no other structure of this formula, so none was compared."], "caution": "Some of these results are doubtful; see the notes after them.", "values": {"formation_energy_eV_per_atom": -2.282, "energy_above_hull_meV_per_atom": 0, "cohesive_energy_eV_per_atom": 5.79, "band_gap_eV": 0.28, "gap_is_direct": false, "least_direct_gap_eV": 0.36, "density_g_per_cm3": 6.65, "volume_Å3_per_atom": 19.17, "magnetic_order": "none", "dimensions_of_bonding": 3, "is_polar": false, "nearest_neighbours_Å": {"La–O": 2.38, "Pd–As": 2.54, "Ti–As": 2.54}, "neighbours": {"La": "4 O at 2.38 Å and 4 As at 3.44 Å [LaO₄As₄ square antiprism]", "Ti": "4 As at 2.54 Å and 4 Pd at 2.91 Å [TiAs₄ tetrahedron]", "Pd": "4 As at 2.54 Å and 4 Ti at 2.91 Å [PdAs₄ tetrahedron]", "As": "2 Ti at 2.54 Å, 2 Pd at 2.54 Å and 4 La at 3.44 Å", "O1": "4 La at 2.38 Å", "O2": "4 La at 2.38 Å"}, "shortest_distances_of_other_pairs_Å": {"La–La": 3.78, "La–Ti": 3.91, "La–Pd": 3.91}, "lowest_mixture_of_other_formulas": [{"formula": "La2Ti2O7", "space_group": "P2_1", "share_of_atoms": 0.393, "formation_energy_eV_per_atom": -3.639, "structure_is_from": "the Materials Project"}, {"formula": "LaPdAs", "space_group": "P6_3/mmc", "share_of_atoms": 0.268, "formation_energy_eV_per_atom": -1.398, "structure_is_from": "the Materials Project"}, {"formula": "LaAs", "space_group": "Fm-3m", "share_of_atoms": 0.143, "formation_energy_eV_per_atom": -1.838, "structure_is_from": "the Materials Project"}, {"formula": "TiAs", "space_group": "P6_3/mmc", "share_of_atoms": 0.107, "formation_energy_eV_per_atom": -1.06, "structure_is_from": "the Materials Project"}, {"formula": "LaPd2As2", "space_group": "P4/nmm", "share_of_atoms": 0.089, "formation_energy_eV_per_atom": -1.013, "structure_is_by_analogy": true}], "energy_above_that_mixture_meV_per_atom": -11}, "structure": {"cell": {"a": 4.114, "c": 9.058}, "sites": [["La", "2g", 0, 0.5, 0.3671], ["Ti", "1a", 0, 0, 0], ["Pd", "1b", 0.5, 0.5, 0], ["As", "2g", 0, 0.5, 0.8351], ["O", "1c", 0.5, 0.5, 0.5], ["O", "1d", 0, 0, 0.5]], "relaxed_in": "r²SCAN", "before_relaxation": {"source": "a calculated one from the Open Quantum Materials Database", "space_group": "P-4m2", "cell": {"a": 4.128, "c": 8.919}, "sites": [["La", "2g", 0, 0.5, 0.3662], ["Ti", "1a", 0, 0, 0], ["Pd", "1b", 0.5, 0.5, 0], ["As", "2g", 0, 0.5, 0.8328], ["O", "1c", 0.5, 0.5, 0.5], ["O", "1d", 0, 0, 0.5]]}}, "notes_on_the_results": {"notes": ["With a gap as narrow as this crystal's, r²SCAN can put the wrong valley lowest, as it does in Ge.", "Through its 4 As and 4 O, La shares faces with 4 La, edges with 4 La, 2 Ti and 2 Pd, and corners with 4 La, 4 Ti and 4 Pd. Through its 4 As, Ti shares edges with 4 La and 4 Pd, and corners with 8 La and 4 Ti (Ti–As–Ti 108°). Through its 4 As, Pd shares edges with 4 La and 4 Ti, and corners with 8 La and 4 Pd (Pd–As–Pd 108°).", "The formation energy is relative to double hcp La, ω-Ti (lower in r²SCAN than its usual form), fcc Pd (ferromagnetic in r²SCAN, unlike the real metal; the moments lower that metal by about 10 meV per Pd atom), black As (not its usual form) and O₂ molecules.", "No lower state came from starting with parallel or opposed spins.", "The band gap is indirect, from Γ to a point near k = (0.36, 0.36, 0). The least direct gap lies at Γ. Here k is in the reciprocal axes of the conventional cell.", "In r²SCAN, a gap as narrow as this crystal's is often half the real one, or less."]}, "run_times": {"relaxation_and_ground_state": ["The learned potential PET-MAD, first guess at the structure, which DFT may not use (8 atoms): 19 s on 4 vCPUs (AMD EPYC).", "r²SCAN single point, 10 runs: from 8 s (8 atoms, 72 k-points, light settings) to 43 s (16 atoms, 54 k-points, spin-polarised, light settings) on 4 vCPUs (AMD EPYC), summing to 3.5 min.", "r²SCAN relaxation (8 atoms, 128 k-points, 5 steps): 21 s on 4 vCPUs (AMD EPYC).", "r²SCAN single point with band energies, 3 runs (8 atoms, 144 k-points): from 13 s (bands at 3 k-points) to 28 s (bands at 103 k-points) on 4 vCPUs (AMD EPYC), summing to 60 s.", "Together these used 21 vCPU-minutes."]}}